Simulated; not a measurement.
{"formula": "La2O2Te", "space_group": "I4/mmm", "property": "the gap's shift by zero-point motion and by warming, and its slope", "method": {"name": "the gap with temperature, starting from the crystal as relaxed in r²SCAN", "program": "VASP 6.6.1; our DFT code; the learned potential PET-MAD; the learned potential PET-OMat", "settings": {"functional": "r2SCAN"}, "run_in": "r²SCAN", "in_general": "Second-order perturbation theory (Allen, Heine and Cardona, non-adiabatic) shifts the ground state's band edges by PBEsol's or r²SCAN's harmonic phonons, corrected for long polar waves. Thermal expansion comes from a learned potential, which relaxes the crystal itself, and its effect from the ground state's method. Anharmonicity, spin–orbit coupling and excitons are omitted. PBE's zero-point shifts mostly lie within 25% of measured ones (Miglio and others, 2020), and slopes are usually too gentle. A run that names no functional takes r²SCAN where the tool allows that for the crystal, and otherwise PBEsol. In our tests on 15 crystals, r²SCAN's zero-point shifts were 40% over measured ones at the median. PBEsol's shifts are ABINIT's or Quantum ESPRESSO 7.5's, with our own pseudopotentials. r²SCAN's are VASP's, from displaced supercells. Our scripts join the sums and work out α, the expansion, supercells' force constants and, outside ABINIT, the longest waves."}, "structure": {"cell": {"a": 4.131, "c": 13.159}, "sites": [["La", "4e", 0, 0, 0.3409], ["O", "4d", 0, 0.5, 0.25], ["Te", "2a", 0, 0, 0]], "relaxed_in": "r²SCAN", "starting_structure": "a measured one from the Crystallography Open Database"}, "values": {"zero-point_shift_of_the_gap_with_r²SCAN's_phonons_in_meV": null, "shift_of_the_gap_at_300_K_from_the_static_crystal's_with_r²SCAN's_phonons_in_meV": null, "change_of_the_gap_with_temperature_near_300_K_with_r²SCAN's_phonons_in_meV/K": null, "change_of_the_gap_with_temperature_near_300_K_at_a_fixed_lattice_with_r²SCAN's_phonons_in_meV/K": null, "zero-point_shift_of_the_gap_at_a_fixed_lattice_with_r²SCAN's_phonons_in_meV": null, "shift_of_the_gap_at_300_K_at_a_fixed_lattice_with_r²SCAN's_phonons_in_meV": null, "band_gap_at_300_K_with_r²SCAN's_phonons_in_eV": null, "Fröhlich_coupling_α_of_the_more_strongly_coupled_carrier_with_r²SCAN's_phonons": null}, "notes_on_the_results": {"notes": ["The gap with temperature, by the non-adiabatic theory of Allen, Heine and Cardona in VASP, with r²SCAN's electrons and harmonic phonons in the ground state's own cell: no result. Its electrons didn't reach self-consistency in r²SCAN."]}, "run_times": {"this_calculation": ["Our DFT code, r²SCAN single point, 5 runs (5 atoms): from 5 s (147 k-points) to 6 s (400 k-points) on 4 vCPUs (Intel Xeon), summing to 29 s.", "Our DFT code, r²SCAN DFPT permittivity and Born charges with their ground state (5 atoms, 147 k-points, further k-points of its own for the field's response): 31 s on 4 vCPUs (AMD EPYC).", "The learned potential PET-MAD, relaxation, and quasi-harmonic phonons in supercells (5-atom unit cell): 76 s on 4 vCPUs (Intel Xeon).", "Our DFT code, r²SCAN single point with band energies, 4 runs (5 atoms): from 5 s to 6 s (both of those: 72 k-points, bands at 42 k-points) on 4 vCPUs (Intel Xeon), summing to 23 s.", "The learned potential PET-OMat, relaxation, and quasi-harmonic phonons in supercells (5-atom unit cell): 64 s on 4 vCPUs (Intel Xeon)."]}}